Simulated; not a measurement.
{"formula": "Na2BaCaBr6", "space_group": "R3", "property": "Bader charges", "method": {"name": "r²SCAN+rVV10, with Bader's analysis of the density", "program": "our DFT code", "known_error": "In our tests on over 100 crystals, our DFT code's and VASP's mean charges of an element differed by 0.01 e in the median, and by about 0.3 e at most, in perchlorates, where our DFT code's match a calculation with all the electrons."}, "notes": ["A Bader charge is not an oxidation state: in a salt it's usually smaller, and in an alloy it also counts how the atoms share the space.", "Our own script averages the atoms' charges, and gives any maximum of the density on a bond between two like atoms of a non-metal or metalloid to those atoms.", "The remaining notes are on the crystal's structure and ground state.", "The gap of a halide in r²SCAN+rVV10 is typically 25 to 35% too narrow, by our tests."], "values": {"mean_charges_e": {"Na": 0.87, "Ba": 1.58, "Ca": 1.58, "Br": -0.82}, "mean_basin_volumes_Å3": {"Na": 9.5, "Ba": 28.8, "Ca": 14.2, "Br": 43.4}}, "structure": {"cell": {"a": 7.503, "c": 20.13}, "sites": [["Na", "3a", 0, 0, 0], ["Na", "3a", 0, 0, 0.4902], ["Ba", "3a", 0, 0, 0.2006], ["Ca", "3a", 0, 0, 0.6878], ["Br", "9b", 0.0158, 0.3478, 0.7558], ["Br", "9b", 0.0199, 0.6196, 0.2588]], "relaxed_in": "r²SCAN+rVV10", "starting_structure": "a calculated one from the Alexandria database"}, "ground_state": {"method": "r²SCAN+rVV10", "program": "our DFT code", "energy_above_hull_meV_per_atom": 52, "magnetic_order": "none"}, "run_times": {"this_property": ["Our DFT code, r²SCAN+rVV10 single point with Bader charges (10 atoms, 5×5×5 k-mesh): 70 s on 4 vCPUs (Intel Xeon)."]}}